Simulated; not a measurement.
{"formula": "BiPO4", "space_group": "P2_1/c", "property": "electronic permittivity and Born charges", "method": {"name": "HSE06 perturbation theory, with the ions held, on the structure from r²SCAN", "program": "dft", "known_error": "In our tests of HSE06 on 19 crystals without moments, the electronic permittivity was typically 2% from the measured one, and at worst 35% too low."}, "notes": ["The indices and the reflectance, at normal incidence, hold well below the gap and above the vibrations, and the polarisability is by Clausius and Mossotti's relation. A single permittivity is a mean over directions, and the single index and the reflectance follow from the mean electronic permittivity. The principal indices are listed lowest first, and the birefringence is their spread.", "Tensors have x along a and y in the plane of a and b, and a Born tensor is that of the atom at its site's listed position, with a row for each direction of the field. An element's sites are numbered in the structure's order.", "The structure's stability wasn't tested in HSE06.", "The values leave out spin–orbit coupling.", "The remaining notes are on the crystal's structure and ground state.", "With spin–orbit coupling a gap in r²SCAN is usually too narrow, so it needn't be nearer the real one than the gap without."], "structure": {"cell": {"a": 6.486, "b": 6.966, "c": 8.172, "beta": 126.43}, "sites": [["Bi", "4e", 0.1979, 0.1429, 0.2858], ["P", "4e", 0.315, 0.6623, 0.2018], ["O", "4e", 0.1418, 0.6577, 0.6233], ["O", "4e", 0.1814, 0.5067, 0.2393], ["O", "4e", 0.3542, 0.6014, 0.0376], ["O", "4e", 0.4072, 0.2042, 0.1155]], "relaxed_in": "r²SCAN", "starting_structure": "a calculated one from the Materials Project"}, "values": {"electronic_permittivity": 4.02, "refractive_index": 2.0, "principal_refractive_indices": [1.981, 1.993, 2.038], "birefringence": 0.058, "reflectance_below_the_gap": 0.112, "electronic_polarisability_Å3_per_formula_unit": 8.89, "electronic_permittivity_tensor": [[4.15, 0, -0.03], [0, 3.97, 0], [-0.03, 0, 3.93]], "born_charges_e": [{"site": "Bi", "mean": 5.06, "tensor": [[4.91, 0.1, -0.11], [0.19, 5.11, 0.1], [-0.18, 0.04, 5.16]]}, {"site": "P", "mean": 3.89, "tensor": [[4.77, 0.17, -0.07], [-0.08, 3.73, -0.06], [0.08, -0.12, 3.15]]}, {"site": "O1", "mean": -2.27, "tensor": [[-1.72, -0.62, -0.21], [-0.59, -3.04, -0.1], [-0.05, 0.15, -2.07]]}, {"site": "O2", "mean": -2.17, "tensor": [[-2.81, -0.41, 0.12], [-0.46, -2.73, 0.24], [0.03, 0.31, -0.98]]}, {"site": "O3", "mean": -2.34, "tensor": [[-2.79, 0.26, 0.38], [0.4, -1.72, -0.9], [0.3, -0.76, -2.5]]}, {"site": "O4", "mean": -2.16, "tensor": [[-2.37, -0.05, -0.11], [-0.06, -1.36, 0.85], [-0.18, 0.64, -2.77]]}]}, "ground_state": {"method": "r²SCAN", "program": "dft", "energy_above_hull_meV_per_atom": 0, "magnetic_order": "none"}, "notes_on_the_results": {"notes": ["The remaining notes are on the crystal's structure and ground state.", "Without spin–orbit coupling, a wide gap in r²SCAN of an oxide of Bi is typically within about 10% of the measured edge of absorption."]}, "run_times": {"this_property": ["HSE06 single point (24 atoms, 12 k-points): 15 s on 16 vCPUs (AMD EPYC).", "HSE06 DFPT permittivity and Born charges with their ground state (24 atoms, 12 k-points, further k-points of its own for the field's response): 1.7 min on 16 vCPUs (AMD EPYC).", "Together these used 32 vCPU-minutes."]}}